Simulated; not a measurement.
{"material": "amorphous Si₀.₉La₀.₁O₁.₄₂N₀.₃₅ on 4H-SiC", "family": "amorphous insulators on GaN and silicon carbide", "design": {"channel": "4H-SiC", "host": "Si", "guest": "La", "share": 0.1, "nitrogen": 0.2}, "what": "one periodic stack of amorphous Si₀.₉La₀.₁O₁.₄₂N₀.₃₅ and 4H-SiC(0001), with two interfaces", "formula": "La4C120H24N16O64Si155", "method": "Quenched from the melt with the learned potential PET-MAD, and partly relaxed in r²SCAN with the channel's inner planes held. The barriers use this stack's line-up, HSE06 edges for the channel, and dielectric-dependent PBE0 edges for the vibrating glass. The channel is two mirrored halves, whose backs are capped with hydrogen and face each other across a gap.", "check_against_measurements": {"summary": "Barriers for holes were compared with 18 photoemission values from three groups, mostly of simple oxides on GaN. A change of insulator within one group's values was 0.63 eV off, against 1.03 eV for predicting no change, but among the metal oxides alone it was hardly better than predicting no change. Barriers for electrons failed the same check (1.6 eV off, no better than no change), and oxynitrides, the interface's own dipole and the other properties are unchecked.", "properties": {"barrier for holes": {"bar": "missed, with an error in a change of 0.63 eV, where 0.5 was allowed and predicting no change gives 1.03", "least_change_taken_as_resolved": "0.65 eV"}}, "failed": {"barrier for electrons": "an error in a change of 1.63 eV, against a bar of 0.50 and 1.60 for predicting no change"}}, "known_limit": "Against 12 measured cases on GaN and SiC, ten of this method's conduction edges were within about 0.8 eV, as often high as low. MgO's was about 3 eV too low, and that of an oxide of Al and Ti 1.5 eV too high. So a change in the barrier for electrons between insulators was no better than predicting none.", "caveats": ["By our own rule, a cell is partly crystallised if its cations' strongest Bragg peak is over half a perfect crystal's. Glassy ones have 0.15 to 0.4 of it, and some lie between.", "The hybrid's gaps of these glasses can miss those of real films by about 2 eV either way. Silica's is 9.9 eV against a measured 8.9 (Afanas'ev and Stesmans, 2000), and MgO's barriers on GaN are 2.3 eV for holes and 0.1 for electrons, against a measured 1.2 and 2.8 (Supardan and colleagues, 2019)."], "against_photoemission": "This very pair wasn't compared. In the check's SiO₂ on 4H-SiC, the insulator's conduction edge over the channel's valence edge is 0.13 eV above one group's measured value, and the barrier for holes is 0.88 eV above one group's measured value. Nitrogen moves the valence edge, and this design may miss by another amount.", "quench_ps": 13.8, "partly_crystallised": false, "strongest_bragg_peak_of_the_cations": 0.258, "barriers_ev": {"electrons": 2.333, "holes": 1.506}, "r2scan_gap_at_one_k_point_ev": 1.756, "largest_force_left_ev_angstrom": 0.087, "structure_from_learned_potential": {"lattice_angstrom": [[9.228, 5.328, 0.0], [-9.228, 5.328, 0.0], [0.0, 0.0, 46.72]], "sites_fractional": [["Si", 0.0058, 0.5054, 0.5866], ["Si", 0.1726, 0.8396, 0.5882], ["Si", 0.001, 0.0022, 0.5867], ["Si", 0.1671, 0.3382, 0.585], ["Si", 0.3381, 0.6731, 0.5845], ["Si", 0.3315, 0.1745, 0.5887], ["Si", 0.5015, 0.5071, 0.5861], ["Si", 0.6672, 0.8366, 0.5857], ["Si", 0.5042, 0.0096, 0.5883], ["Si", 0.6675, 0.3444, 0.5861], ["Si", 0.8392, 0.6737, 0.5849], ["Si", 0.8275, 0.1688, 0.5894], ["C", 0.17, 0.6729, 0.5731], ["C", 0.3367, 0.0073, 0.5751], ["C", 0.1656, 0.1698, 0.5736], ["C", 0.3352, 0.504, 0.5715], ["C", 0.5031, 0.8423, 0.5729], ["C", 0.4983, 0.3383, 0.5736], ["C", 0.6699, 0.6709, 0.5725], ["C", 0.8341, 0.0052, 0.5747], ["C", 0.6672, 0.1742, 0.5741], ["C", 0.8384, 0.5054, 0.5733], ["C", 0.0067, 0.8395, 0.5724], ["C", 0.996, 0.3335, 0.5737], ["Si", 0.1669, 0.668, 0.5326], ["Si", 0.3339, 0.0012, 0.5336], ["Si", 0.1666, 0.1669, 0.5329], ["Si", 0.3337, 0.5004, 0.532], ["Si", 0.5004, 0.8352, 0.5326], ["Si", 0.499, 0.3338, 0.5329], ["Si", 0.667, 0.6673, 0.5323], ["Si", 0.8336, 0.0013, 0.5332], ["Si", 0.6668, 0.1677, 0.5332], ["Si", 0.8345, 0.5007, 0.5326], ["Si", 0.0017, 0.8345, 0.5325], ["Si", 0.9983, 0.3326, 0.533], ["C", 0.1667, 0.5, 0.5193], ["C", 0.3333, 0.8333, 0.5193], ["C", 0.1667, 1.0, 0.5193], ["C", 0.3333, 0.3333, 0.5193], ["C", 0.5, 0.6667, 0.5193], ["C", 0.5, 0.1667, 0.5193], ["C", 0.6667, 0.5, 0.5193], ["C", 0.8333, 0.8333, 0.5193], ["C", 0.6667, 1.0, 0.5193], ["C", 0.8333, 0.3333, 0.5193], ["C", 0.0, 0.6667, 0.5193], ["C", 0.0, 0.1667, 0.5193], ["Si", 0.1667, 0.5, 0.4788], ["Si", 0.3333, 0.8333, 0.4788], ["Si", 0.1667, 1.0, 0.4788], ["Si", 0.3333, 0.3333, 0.4788], ["Si", 0.5, 0.6667, 0.4788], ["Si", 0.5, 0.1667, 0.4788], ["Si", 0.6667, 0.5, 0.4788], ["Si", 0.8333, 0.8333, 0.4788], ["Si", 0.6667, 1.0, 0.4788], ["Si", 0.8333, 0.3333, 0.4788], ["Si", 0.0, 0.6667, 0.4788], ["Si", 0.0, 0.1667, 0.4788], ["C", 0.1667, 0.6667, 0.4653], ["C", 0.3333, 0.0, 0.4653], ["C", 0.1667, 0.1667, 0.4653], ["C", 0.3333, 0.5, 0.4653], ["C", 0.5, 0.8333, 0.4653], ["C", 0.5, 0.3333, 0.4653], ["C", 0.6667, 0.6667, 0.4653], ["C", 0.8333, 0.0, 0.4653], ["C", 0.6667, 0.1667, 0.4653], ["C", 0.8333, 0.5, 0.4653], ["C", 0.0, 0.8333, 0.4653], ["C", 0.0, 0.3333, 0.4653], ["Si", 0.1667, 0.6667, 0.4249], ["Si", 0.3333, 0.0, 0.4249], ["Si", 0.1667, 0.1667, 0.4249], ["Si", 0.3333, 0.5, 0.4249], ["Si", 0.5, 0.8333, 0.4249], ["Si", 0.5, 0.3333, 0.4249], ["Si", 0.6667, 0.6667, 0.4249], ["Si", 0.8333, 0.0, 0.4249], ["Si", 0.6667, 0.1667, 0.4249], ["Si", 0.8333, 0.5, 0.4249], ["Si", 0.0, 0.8333, 0.4249], ["Si", 0.0, 0.3333, 0.4249], ["C", 1.0, 0.5, 0.4115], ["C", 0.1667, 0.8333, 0.4115], ["C", 0.0, 0.0, 0.4115], ["C", 0.1667, 0.3333, 0.4115], ["C", 0.3333, 0.6667, 0.4115], ["C", 0.3333, 0.1667, 0.4115], ["C", 0.5, 0.5, 0.4115], ["C", 0.6667, 0.8333, 0.4115], ["C", 0.5, 1.0, 0.4115], ["C", 0.6667, 0.3333, 0.4115], ["C", 0.8333, 0.6667, 0.4115], ["C", 0.8333, 0.1667, 0.4115], ["Si", 1.0, 0.5, 0.371], ["Si", 0.1667, 0.8333, 0.371], ["Si", 0.0, 0.0, 0.371], ["Si", 0.1667, 0.3333, 0.371], ["Si", 0.3333, 0.6667, 0.371], ["Si", 0.3333, 0.1667, 0.371], ["Si", 0.5, 0.5, 0.371], ["Si", 0.6667, 0.8333, 0.371], ["Si", 0.5, 1.0, 0.371], ["Si", 0.6667, 0.3333, 0.371], ["Si", 0.8333, 0.6667, 0.371], ["Si", 0.8333, 0.1667, 0.371], ["C", 0.1667, 0.6667, 0.3575], ["C", 0.3333, 0.0, 0.3575], ["C", 0.1667, 0.1667, 0.3575], ["C", 0.3333, 0.5, 0.3575], ["C", 0.5, 0.8333, 0.3575], ["C", 0.5, 0.3333, 0.3575], ["C", 0.6667, 0.6667, 0.3575], ["C", 0.8333, 0.0, 0.3575], ["C", 0.6667, 0.1667, 0.3575], ["C", 0.8333, 0.5, 0.3575], ["C", 0.0, 0.8333, 0.3575], ["C", 0.0, 0.3333, 0.3575], ["H", 0.1667, 0.6667, 0.3346], ["H", 0.3333, 0.0, 0.3346], ["H", 0.1667, 0.1667, 0.3346], ["H", 0.3333, 0.5, 0.3346], ["H", 0.5, 0.8333, 0.3346], ["H", 0.5, 0.3333, 0.3346], ["H", 0.6667, 0.6667, 0.3346], ["H", 0.8333, 0.0, 0.3346], ["H", 0.6667, 0.1667, 0.3346], ["H", 0.8333, 0.5, 0.3346], ["H", 0.0, 0.8333, 0.3346], ["H", 0.0, 0.3333, 0.3346], ["Si", 0.9954, 0.4953, 0.9995], ["Si", 0.1691, 0.8333, 0.9991], ["Si", 0.0039, 0.006, 0.0006], ["Si", 0.1636, 0.3368, 0.9994], ["Si", 0.3315, 0.662, 0.9999], ["Si", 0.3343, 0.1792, 0.9981], ["Si", 0.5109, 0.506, 0.0011], ["Si", 0.6682, 0.8309, 0.0021], ["Si", 0.4947, 0.9945, 0.0002], ["Si", 0.6657, 0.3326, 0.0015], ["Si", 0.8355, 0.6697, 0.0016], ["Si", 0.8229, 0.1568, 0.0009], ["C", 0.1653, 0.6638, 0.0126], ["C", 0.3321, 0.005, 0.0117], ["C", 0.1679, 0.1725, 0.0137], ["C", 0.3351, 0.4998, 0.0124], ["C", 0.4977, 0.8297, 0.0134], ["C", 0.5008, 0.3348, 0.0138], ["C", 0.6705, 0.6686, 0.016], ["C", 0.8343, 0.9985, 0.0142], ["C", 0.6608, 0.1629, 0.0139], ["C", 0.8336, 0.5005, 0.0134], ["C", 0.0048, 0.8369, 0.0126], ["C", 0.9939, 0.3292, 0.0128], ["Si", 0.1664, 0.6661, 0.0537], ["Si", 0.333, 0.0016, 0.0532], ["Si", 0.1673, 0.168, 0.0539], ["Si", 0.3336, 0.5001, 0.0537], ["Si", 0.4991, 0.8322, 0.0541], ["Si", 0.4996, 0.333, 0.0541], ["Si", 0.6672, 0.6668, 0.0551], ["Si", 0.8339, 0.9999, 0.0544], ["Si", 0.6652, 0.1657, 0.0542], ["Si", 0.8335, 0.5001, 0.0541], ["Si", 0.0014, 0.8344, 0.0537], ["Si", 0.9988, 0.3323, 0.0537], ["C", 0.1667, 0.5, 0.0672], ["C", 0.3333, 0.8333, 0.0672], ["C", 0.1667, 1.0, 0.0672], ["C", 0.3333, 0.3333, 0.0672], ["C", 0.5, 0.6667, 0.0672], ["C", 0.5, 0.1667, 0.0672], ["C", 0.6667, 0.5, 0.0672], ["C", 0.8333, 0.8333, 0.0672], ["C", 0.6667, 1.0, 0.0672], ["C", 0.8333, 0.3333, 0.0672], ["C", 0.0, 0.6667, 0.0672], ["C", 0.0, 0.1667, 0.0672], ["Si", 0.1667, 0.5, 0.1078], ["Si", 0.3333, 0.8333, 0.1078], ["Si", 0.1667, 1.0, 0.1078], ["Si", 0.3333, 0.3333, 0.1078], ["Si", 0.5, 0.6667, 0.1078], ["Si", 0.5, 0.1667, 0.1078], ["Si", 0.6667, 0.5, 0.1078], ["Si", 0.8333, 0.8333, 0.1078], ["Si", 0.6667, 1.0, 0.1078], ["Si", 0.8333, 0.3333, 0.1078], ["Si", 0.0, 0.6667, 0.1078], ["Si", 0.0, 0.1667, 0.1078], ["C", 0.1667, 0.6667, 0.1213], ["C", 0.3333, 0.0, 0.1213], ["C", 0.1667, 0.1667, 0.1213], ["C", 0.3333, 0.5, 0.1213], ["C", 0.5, 0.8333, 0.1213], ["C", 0.5, 0.3333, 0.1213], ["C", 0.6667, 0.6667, 0.1213], ["C", 0.8333, 0.0, 0.1213], ["C", 0.6667, 0.1667, 0.1213], ["C", 0.8333, 0.5, 0.1213], ["C", 0.0, 0.8333, 0.1213], ["C", 0.0, 0.3333, 0.1213], ["Si", 0.1667, 0.6667, 0.1617], ["Si", 0.3333, 0.0, 0.1617], ["Si", 0.1667, 0.1667, 0.1617], ["Si", 0.3333, 0.5, 0.1617], ["Si", 0.5, 0.8333, 0.1617], ["Si", 0.5, 0.3333, 0.1617], ["Si", 0.6667, 0.6667, 0.1617], ["Si", 0.8333, 0.0, 0.1617], ["Si", 0.6667, 0.1667, 0.1617], ["Si", 0.8333, 0.5, 0.1617], ["Si", 0.0, 0.8333, 0.1617], ["Si", 0.0, 0.3333, 0.1617], ["C", 1.0, 0.5, 0.175], ["C", 0.1667, 0.8333, 0.175], ["C", 0.0, 0.0, 0.175], ["C", 0.1667, 0.3333, 0.175], ["C", 0.3333, 0.6667, 0.175], ["C", 0.3333, 0.1667, 0.175], ["C", 0.5, 0.5, 0.175], ["C", 0.6667, 0.8333, 0.175], ["C", 0.5, 1.0, 0.175], ["C", 0.6667, 0.3333, 0.175], ["C", 0.8333, 0.6667, 0.175], ["C", 0.8333, 0.1667, 0.175], ["Si", 1.0, 0.5, 0.2156], ["Si", 0.1667, 0.8333, 0.2156], ["Si", 0.0, 0.0, 0.2156], ["Si", 0.1667, 0.3333, 0.2156], ["Si", 0.3333, 0.6667, 0.2156], ["Si", 0.3333, 0.1667, 0.2156], ["Si", 0.5, 0.5, 0.2156], ["Si", 0.6667, 0.8333, 0.2156], ["Si", 0.5, 1.0, 0.2156], ["Si", 0.6667, 0.3333, 0.2156], ["Si", 0.8333, 0.6667, 0.2156], ["Si", 0.8333, 0.1667, 0.2156], ["C", 0.1667, 0.6667, 0.2291], ["C", 0.3333, 0.0, 0.2291], ["C", 0.1667, 0.1667, 0.2291], ["C", 0.3333, 0.5, 0.2291], ["C", 0.5, 0.8333, 0.2291], ["C", 0.5, 0.3333, 0.2291], ["C", 0.6667, 0.6667, 0.2291], ["C", 0.8333, 0.0, 0.2291], ["C", 0.6667, 0.1667, 0.2291], ["C", 0.8333, 0.5, 0.2291], ["C", 0.0, 0.8333, 0.2291], ["C", 0.0, 0.3333, 0.2291], ["H", 0.1667, 0.6667, 0.252], ["H", 0.3333, 0.0, 0.252], ["H", 0.1667, 0.1667, 0.252], ["H", 0.3333, 0.5, 0.252], ["H", 0.5, 0.8333, 0.252], ["H", 0.5, 0.3333, 0.252], ["H", 0.6667, 0.6667, 0.252], ["H", 0.8333, 0.0, 0.252], ["H", 0.6667, 0.1667, 0.252], ["H", 0.8333, 0.5, 0.252], ["H", 0.0, 0.8333, 0.252], ["H", 0.0, 0.3333, 0.252], ["N", 0.1622, 0.8439, 0.6259], ["Si", 0.504, 0.6747, 0.6342], ["O", 0.0255, 0.9788, 0.7305], ["O", 0.1592, 0.0885, 0.8631], ["O", 0.8404, 0.3937, 0.7198], ["O", 0.6148, 0.7895, 0.8738], ["O", 0.9863, 0.4806, 0.8624], ["O", 0.9912, 0.5771, 0.681], ["N", 0.1974, 0.2234, 0.6755], ["O", 0.3452, 0.8295, 0.916], ["O", 0.4469, 0.7811, 0.7169], ["N", 0.7273, 0.7261, 0.9172], ["O", 0.8541, 0.3555, 0.8155], ["Si", 0.1524, 0.1804, 0.9496], ["O", 0.4185, 0.1052, 0.8585], ["Si", 0.0581, 0.1222, 0.8839], ["O", 0.2548, 0.3217, 0.7667], ["O", 0.5142, 0.0224, 0.6243], ["Si", 0.1761, 0.4078, 0.7805], ["O", 0.2018, 0.4921, 0.6661], ["N", 0.3662, 0.4593, 0.9206], ["Si", 0.2439, 0.4863, 0.9372], ["O", 0.8239, 0.4466, 0.9207], ["O", 0.6678, 0.3734, 0.62], ["Si", 0.1427, 0.3335, 0.6801], ["Si", 0.3722, 0.7244, 0.7909], ["Si", 0.6408, 0.376, 0.6539], ["O", 0.898, 0.9812, 0.8847], ["O", 0.8613, 0.6915, 0.6195], ["N", 0.5475, 0.5248, 0.9652], ["O", 0.7476, 0.8051, 0.7474], ["Si", 0.1618, 0.8045, 0.8194], ["Si", 0.8508, 0.3445, 0.7803], ["O", 0.0195, 0.3293, 0.7004], ["La", 0.6297, 0.1898, 0.7204], ["O", 0.6791, 0.2506, 0.6642], ["O", 0.0095, 0.3523, 0.7729], ["Si", 0.9, 0.8198, 0.7371], ["O", 0.273, 0.8803, 0.7314], ["Si", 0.9973, 0.8347, 0.6341], ["N", 0.3267, 0.2201, 0.9611], ["Si", 0.6258, 0.6945, 0.7692], ["O", 0.7757, 0.1142, 0.9676], ["Si", 0.9588, 0.4256, 0.9316], ["O", 0.4792, 0.5134, 0.8358], ["O", 0.8617, 0.6885, 0.7151], ["Si", 0.3309, 0.525, 0.8348], ["Si", 0.7392, 0.8669, 0.898], ["N", 0.989, 0.6574, 0.8156], ["Si", 0.999, 0.4736, 0.7063], ["O", 0.4392, 0.2512, 0.7444], ["Si", 0.7457, 0.1156, 0.9339], ["O", 0.314, 0.6554, 0.9615], ["O", 0.0242, 0.0367, 0.9658], ["Si", 0.4371, 0.3864, 0.943], ["O", 0.7368, 0.5308, 0.6689], ["O", 0.2672, 0.5226, 0.8663], ["O", 0.2869, 0.8159, 0.7946], ["O", 0.5372, 0.777, 0.7803], ["La", 0.4407, 0.8999, 0.8721], ["O", 0.9887, 0.4829, 0.9645], ["O", 0.2041, 0.4035, 0.8152], ["O", 0.9972, 0.9785, 0.6218], ["Si", 0.887, 0.6472, 0.6833], ["Si", 0.6571, 0.0992, 0.6479], ["N", 0.2126, 0.8368, 0.8541], ["Si", 0.4325, 0.3716, 0.7639], ["O", 0.19, 0.9756, 0.8139], ["O", 0.6716, 0.8142, 0.9675], ["O", 0.7962, 0.1537, 0.6247], ["O", 0.0391, 0.5125, 0.6216], ["O", 0.8377, 0.49, 0.7722], ["Si", 0.6655, 0.3245, 0.9324], ["N", 0.3135, 0.7906, 0.6756], ["O", 0.1889, 0.822, 0.9641], ["Si", 0.8838, 0.4929, 0.8361], ["O", 0.5451, 0.3606, 0.9205], ["Si", 0.2807, 0.7583, 0.7127], ["O", 0.3198, 0.1876, 0.6228], ["O", 0.6269, 0.1626, 0.9239], ["N", 0.121, 0.4978, 0.9142], ["O", 0.9686, 0.7796, 0.766], ["Si", 0.494, 0.8277, 0.6829], ["La", 0.2201, 0.0238, 0.756], ["Si", 0.3293, 0.824, 0.9491], ["O", 0.8993, 0.2541, 0.9251], ["N", 0.158, 0.3413, 0.962], ["Si", 0.2795, 0.9023, 0.6557], ["O", 0.1699, 0.3608, 0.6196], ["Si", 0.6107, 0.4953, 0.8171], ["O", 0.721, 0.2067, 0.7652], ["Si", 0.8762, 0.6428, 0.7873], ["O", 0.4975, 0.3647, 0.7957], ["N", 0.3187, 0.0492, 0.6723], ["O", 0.5064, 0.5329, 0.6212], ["Si", 0.0988, 0.4381, 0.8781], ["O", 0.1268, 0.1505, 0.9161], ["O", 0.6648, 0.3278, 0.9668], ["O", 0.9667, 0.8054, 0.6677], ["Si", 0.2516, 0.0171, 0.8493], ["O", 0.4828, 0.3332, 0.665], ["N", 0.3425, 0.6606, 0.6214], ["Si", 0.6959, 0.6899, 0.9516], ["O", 0.6432, 0.8183, 0.6205], ["O", 0.3811, 0.6895, 0.825], ["La", 0.5832, 0.5463, 0.8831], ["O", 0.4703, 0.9541, 0.9656], ["O", 0.5114, 0.5406, 0.7542], ["Si", 0.1848, 0.5118, 0.6325], ["O", 0.0504, 0.2668, 0.8748], ["N", 0.7139, 0.6447, 0.7951], ["O", 0.8317, 0.6829, 0.9669], ["N", 0.6259, 0.9975, 0.6772], ["O", 0.5153, 0.6984, 0.6681], ["N", 0.7201, 0.4877, 0.8429], ["Si", 0.3198, 0.1947, 0.6589], ["O", 0.2701, 0.5791, 0.7732], ["O", 0.6943, 0.97, 0.9166], ["O", 0.1505, 0.5953, 0.7215]]}, "structure_after_r2scan": {"lattice_angstrom": [[9.228, 5.328, 0.0], [-9.228, 5.328, 0.0], [0.0, 0.0, 46.72]], "sites_fractional": [["Si", 0.0047, 0.5018, 0.5865], ["Si", 0.1711, 0.8357, 0.5878], ["Si", 0.9997, 0.9981, 0.587], ["Si", 0.166, 0.3346, 0.5848], ["Si", 0.3365, 0.6688, 0.5845], ["Si", 0.3311, 0.1709, 0.5883], ["Si", 0.5004, 0.503, 0.5856], ["Si", 0.6656, 0.8324, 0.5856], ["Si", 0.5034, 0.0057, 0.5878], ["Si", 0.6662, 0.3398, 0.5859], ["Si", 0.8371, 0.6698, 0.5848], ["Si", 0.8264, 0.1649, 0.5891], ["C", 0.169, 0.6696, 0.5729], ["C", 0.3358, 0.004, 0.5749], ["C", 0.1644, 0.1664, 0.5736], ["C", 0.3341, 0.5005, 0.5713], ["C", 0.5018, 0.8386, 0.5728], ["C", 0.4978, 0.3349, 0.5733], ["C", 0.6688, 0.6678, 0.5722], ["C", 0.8332, 0.0015, 0.5747], ["C", 0.6666, 0.171, 0.5738], ["C", 0.8372, 0.5021, 0.5733], ["C", 0.0049, 0.836, 0.5723], ["C", 0.995, 0.3302, 0.5736], ["Si", 0.1669, 0.6675, 0.5327], ["Si", 0.3338, 0.0006, 0.5336], ["Si", 0.1662, 0.1662, 0.533], ["Si", 0.3336, 0.4998, 0.532], ["Si", 0.5001, 0.8345, 0.5326], ["Si", 0.4989, 0.3332, 0.5329], ["Si", 0.6669, 0.6667, 0.5323], ["Si", 0.8335, 0.0006, 0.5333], ["Si", 0.6667, 0.1673, 0.5331], ["Si", 0.8345, 0.5002, 0.5327], ["Si", 0.0015, 0.834, 0.5325], ["Si", 0.9979, 0.3319, 0.533], ["C", 0.1667, 0.5, 0.5193], ["C", 0.3333, 0.8333, 0.5193], ["C", 0.1667, 1.0, 0.5193], ["C", 0.3333, 0.3333, 0.5193], ["C", 0.5, 0.6667, 0.5193], ["C", 0.5, 0.1667, 0.5193], ["C", 0.6667, 0.5, 0.5193], ["C", 0.8333, 0.8333, 0.5193], ["C", 0.6667, 1.0, 0.5193], ["C", 0.8333, 0.3333, 0.5193], ["C", 0.0, 0.6667, 0.5193], ["C", 0.0, 0.1667, 0.5193], ["Si", 0.1667, 0.5, 0.4788], ["Si", 0.3333, 0.8333, 0.4788], ["Si", 0.1667, 1.0, 0.4788], ["Si", 0.3333, 0.3333, 0.4788], ["Si", 0.5, 0.6667, 0.4788], ["Si", 0.5, 0.1667, 0.4788], ["Si", 0.6667, 0.5, 0.4788], ["Si", 0.8333, 0.8333, 0.4788], ["Si", 0.6667, 1.0, 0.4788], ["Si", 0.8333, 0.3333, 0.4788], ["Si", 0.0, 0.6667, 0.4788], ["Si", 0.0, 0.1667, 0.4788], ["C", 0.1667, 0.6667, 0.4653], ["C", 0.3333, 0.0, 0.4653], ["C", 0.1667, 0.1667, 0.4653], ["C", 0.3333, 0.5, 0.4653], ["C", 0.5, 0.8333, 0.4653], ["C", 0.5, 0.3333, 0.4653], ["C", 0.6667, 0.6667, 0.4653], ["C", 0.8333, 0.0, 0.4653], ["C", 0.6667, 0.1667, 0.4653], ["C", 0.8333, 0.5, 0.4653], ["C", 0.0, 0.8333, 0.4653], ["C", 0.0, 0.3333, 0.4653], ["Si", 0.1667, 0.6667, 0.4249], ["Si", 0.3333, 0.0, 0.4249], ["Si", 0.1667, 0.1667, 0.4249], ["Si", 0.3333, 0.5, 0.4249], ["Si", 0.5, 0.8333, 0.4249], ["Si", 0.5, 0.3333, 0.4249], ["Si", 0.6667, 0.6667, 0.4249], ["Si", 0.8333, 0.0, 0.4249], ["Si", 0.6667, 0.1667, 0.4249], ["Si", 0.8333, 0.5, 0.4249], ["Si", 0.0, 0.8333, 0.4249], ["Si", 0.0, 0.3333, 0.4249], ["C", 1.0, 0.5, 0.4115], ["C", 0.1667, 0.8333, 0.4115], ["C", 0.0, 0.0, 0.4115], ["C", 0.1667, 0.3333, 0.4115], ["C", 0.3333, 0.6667, 0.4115], ["C", 0.3333, 0.1667, 0.4115], ["C", 0.5, 0.5, 0.4115], ["C", 0.6667, 0.8333, 0.4115], ["C", 0.5, 1.0, 0.4115], ["C", 0.6667, 0.3333, 0.4115], ["C", 0.8333, 0.6667, 0.4115], ["C", 0.8333, 0.1667, 0.4115], ["Si", 1.0, 0.5, 0.371], ["Si", 0.1667, 0.8333, 0.371], ["Si", 0.0, 0.0, 0.371], ["Si", 0.1667, 0.3333, 0.371], ["Si", 0.3333, 0.6667, 0.371], ["Si", 0.3333, 0.1667, 0.371], ["Si", 0.5, 0.5, 0.371], ["Si", 0.6667, 0.8333, 0.371], ["Si", 0.5, 1.0, 0.371], ["Si", 0.6667, 0.3333, 0.371], ["Si", 0.8333, 0.6667, 0.371], ["Si", 0.8333, 0.1667, 0.371], ["C", 0.1667, 0.6667, 0.3575], ["C", 0.3333, 0.0, 0.3575], ["C", 0.1667, 0.1667, 0.3575], ["C", 0.3333, 0.5, 0.3575], ["C", 0.5, 0.8333, 0.3575], ["C", 0.5, 0.3333, 0.3575], ["C", 0.6667, 0.6667, 0.3575], ["C", 0.8333, 0.0, 0.3575], ["C", 0.6667, 0.1667, 0.3575], ["C", 0.8333, 0.5, 0.3575], ["C", 0.0, 0.8333, 0.3575], ["C", 0.0, 0.3333, 0.3575], ["H", 0.1667, 0.6667, 0.3346], ["H", 0.3333, 0.0, 0.3346], ["H", 0.1667, 0.1667, 0.3346], ["H", 0.3333, 0.5, 0.3346], ["H", 0.5, 0.8333, 0.3346], ["H", 0.5, 0.3333, 0.3346], ["H", 0.6667, 0.6667, 0.3346], ["H", 0.8333, 0.0, 0.3346], ["H", 0.6667, 0.1667, 0.3346], ["H", 0.8333, 0.5, 0.3346], ["H", 0.0, 0.8333, 0.3346], ["H", 0.0, 0.3333, 0.3346], ["Si", 0.9951, 0.4937, 0.9993], ["Si", 0.1684, 0.8308, 0.999], ["Si", 0.003, 0.0029, 0.0006], ["Si", 0.1622, 0.3332, 0.9991], ["Si", 0.3306, 0.6602, 0.9998], ["Si", 0.3338, 0.1756, 0.9982], ["Si", 0.5098, 0.5032, 0.0009], ["Si", 0.6675, 0.829, 0.0016], ["Si", 0.4943, 0.9923, 1.0], ["Si", 0.665, 0.3302, 0.0012], ["Si", 0.835, 0.6679, 0.0012], ["Si", 0.8223, 0.1548, 0.0006], ["C", 0.1644, 0.6617, 0.0127], ["C", 0.3317, 0.0026, 0.0119], ["C", 0.1671, 0.1697, 0.0137], ["C", 0.334, 0.4976, 0.0122], ["C", 0.4978, 0.8281, 0.0133], ["C", 0.5005, 0.3326, 0.0138], ["C", 0.6696, 0.6668, 0.0158], ["C", 0.8337, 0.9966, 0.0141], ["C", 0.6606, 0.1613, 0.0138], ["C", 0.833, 0.4986, 0.0132], ["C", 0.0041, 0.8345, 0.0126], ["C", 0.9934, 0.3274, 0.0126], ["Si", 0.1661, 0.6656, 0.0536], ["Si", 0.3329, 0.0013, 0.0531], ["Si", 0.1671, 0.1675, 0.0538], ["Si", 0.3334, 0.4997, 0.0535], ["Si", 0.4992, 0.8319, 0.0539], ["Si", 0.4995, 0.3326, 0.054], ["Si", 0.6671, 0.6665, 0.0549], ["Si", 0.8337, 0.9994, 0.0542], ["Si", 0.665, 0.1653, 0.0541], ["Si", 0.8334, 0.4998, 0.0538], ["Si", 0.0013, 0.8339, 0.0536], ["Si", 0.9985, 0.3318, 0.0535], ["C", 0.1667, 0.5, 0.0672], ["C", 0.3333, 0.8333, 0.0672], ["C", 0.1667, 1.0, 0.0672], ["C", 0.3333, 0.3333, 0.0672], ["C", 0.5, 0.6667, 0.0672], ["C", 0.5, 0.1667, 0.0672], ["C", 0.6667, 0.5, 0.0672], ["C", 0.8333, 0.8333, 0.0672], ["C", 0.6667, 1.0, 0.0672], ["C", 0.8333, 0.3333, 0.0672], ["C", 0.0, 0.6667, 0.0672], ["C", 0.0, 0.1667, 0.0672], ["Si", 0.1667, 0.5, 0.1078], ["Si", 0.3333, 0.8333, 0.1078], ["Si", 0.1667, 1.0, 0.1078], ["Si", 0.3333, 0.3333, 0.1078], ["Si", 0.5, 0.6667, 0.1078], ["Si", 0.5, 0.1667, 0.1078], ["Si", 0.6667, 0.5, 0.1078], ["Si", 0.8333, 0.8333, 0.1078], ["Si", 0.6667, 1.0, 0.1078], ["Si", 0.8333, 0.3333, 0.1078], ["Si", 0.0, 0.6667, 0.1078], ["Si", 0.0, 0.1667, 0.1078], ["C", 0.1667, 0.6667, 0.1213], ["C", 0.3333, 0.0, 0.1213], ["C", 0.1667, 0.1667, 0.1213], ["C", 0.3333, 0.5, 0.1213], ["C", 0.5, 0.8333, 0.1213], ["C", 0.5, 0.3333, 0.1213], ["C", 0.6667, 0.6667, 0.1213], ["C", 0.8333, 0.0, 0.1213], ["C", 0.6667, 0.1667, 0.1213], ["C", 0.8333, 0.5, 0.1213], ["C", 0.0, 0.8333, 0.1213], ["C", 0.0, 0.3333, 0.1213], ["Si", 0.1667, 0.6667, 0.1617], ["Si", 0.3333, 0.0, 0.1617], ["Si", 0.1667, 0.1667, 0.1617], ["Si", 0.3333, 0.5, 0.1617], ["Si", 0.5, 0.8333, 0.1617], ["Si", 0.5, 0.3333, 0.1617], ["Si", 0.6667, 0.6667, 0.1617], ["Si", 0.8333, 0.0, 0.1617], ["Si", 0.6667, 0.1667, 0.1617], ["Si", 0.8333, 0.5, 0.1617], ["Si", 0.0, 0.8333, 0.1617], ["Si", 0.0, 0.3333, 0.1617], ["C", 1.0, 0.5, 0.175], ["C", 0.1667, 0.8333, 0.175], ["C", 0.0, 0.0, 0.175], ["C", 0.1667, 0.3333, 0.175], ["C", 0.3333, 0.6667, 0.175], ["C", 0.3333, 0.1667, 0.175], ["C", 0.5, 0.5, 0.175], ["C", 0.6667, 0.8333, 0.175], ["C", 0.5, 1.0, 0.175], ["C", 0.6667, 0.3333, 0.175], ["C", 0.8333, 0.6667, 0.175], ["C", 0.8333, 0.1667, 0.175], ["Si", 1.0, 0.5, 0.2156], ["Si", 0.1667, 0.8333, 0.2156], ["Si", 0.0, 0.0, 0.2156], ["Si", 0.1667, 0.3333, 0.2156], ["Si", 0.3333, 0.6667, 0.2156], ["Si", 0.3333, 0.1667, 0.2156], ["Si", 0.5, 0.5, 0.2156], ["Si", 0.6667, 0.8333, 0.2156], ["Si", 0.5, 1.0, 0.2156], ["Si", 0.6667, 0.3333, 0.2156], ["Si", 0.8333, 0.6667, 0.2156], ["Si", 0.8333, 0.1667, 0.2156], ["C", 0.1667, 0.6667, 0.2291], ["C", 0.3333, 0.0, 0.2291], ["C", 0.1667, 0.1667, 0.2291], ["C", 0.3333, 0.5, 0.2291], ["C", 0.5, 0.8333, 0.2291], ["C", 0.5, 0.3333, 0.2291], ["C", 0.6667, 0.6667, 0.2291], ["C", 0.8333, 0.0, 0.2291], ["C", 0.6667, 0.1667, 0.2291], ["C", 0.8333, 0.5, 0.2291], ["C", 0.0, 0.8333, 0.2291], ["C", 0.0, 0.3333, 0.2291], ["H", 0.1667, 0.6667, 0.252], ["H", 0.3333, 0.0, 0.252], ["H", 0.1667, 0.1667, 0.252], ["H", 0.3333, 0.5, 0.252], ["H", 0.5, 0.8333, 0.252], ["H", 0.5, 0.3333, 0.252], ["H", 0.6667, 0.6667, 0.252], ["H", 0.8333, 0.0, 0.252], ["H", 0.6667, 0.1667, 0.252], ["H", 0.8333, 0.5, 0.252], ["H", 0.0, 0.8333, 0.252], ["H", 0.0, 0.3333, 0.252], ["N", 0.1589, 0.8369, 0.6255], ["Si", 0.5017, 0.6673, 0.6339], ["O", 0.0163, 0.9574, 0.7308], ["O", 0.1548, 0.0709, 0.8625], ["O", 0.8371, 0.3764, 0.7203], ["O", 0.6138, 0.7812, 0.8733], ["O", 0.98, 0.4581, 0.8626], ["O", 0.987, 0.559, 0.6811], ["N", 0.1958, 0.214, 0.6745], ["O", 0.3453, 0.8226, 0.9161], ["O", 0.4436, 0.7681, 0.7164], ["N", 0.7203, 0.7138, 0.9169], ["O", 0.8485, 0.3312, 0.816], ["Si", 0.1524, 0.1724, 0.9494], ["O", 0.4119, 0.0872, 0.8567], ["Si", 0.0566, 0.1051, 0.8839], ["O", 0.2481, 0.2962, 0.7668], ["O", 0.5147, 0.0161, 0.6236], ["Si", 0.1688, 0.3813, 0.7809], ["O", 0.1962, 0.4814, 0.6661], ["N", 0.3656, 0.4502, 0.9205], ["Si", 0.2414, 0.4748, 0.9366], ["O", 0.8234, 0.4396, 0.9205], ["O", 0.6645, 0.3632, 0.6199], ["Si", 0.144, 0.3249, 0.6805], ["Si", 0.3633, 0.6989, 0.7908], ["Si", 0.6401, 0.3658, 0.6537], ["O", 0.8979, 0.9628, 0.885], ["O", 0.8577, 0.6871, 0.6193], ["N", 0.5478, 0.5191, 0.965], ["O", 0.7394, 0.7816, 0.7475], ["Si", 0.1543, 0.7802, 0.8194], ["Si", 0.845, 0.3203, 0.7807], ["O", 0.0237, 0.3202, 0.7017], ["La", 0.6262, 0.168, 0.7203], ["O", 0.6784, 0.2408, 0.6639], ["O", 0.0022, 0.3252, 0.7734], ["Si", 0.8926, 0.7977, 0.7374], ["O", 0.276, 0.8715, 0.7317], ["Si", 0.9949, 0.8273, 0.6342], ["N", 0.3266, 0.215, 0.9613], ["Si", 0.6189, 0.6705, 0.7694], ["O", 0.7735, 0.1083, 0.9675], ["Si", 0.9591, 0.4202, 0.9315], ["O", 0.4739, 0.4923, 0.8359], ["O", 0.858, 0.6695, 0.715], ["Si", 0.3244, 0.5015, 0.8349], ["Si", 0.7369, 0.8564, 0.8979], ["N", 0.9809, 0.6338, 0.8161], ["Si", 0.9964, 0.4602, 0.7072], ["O", 0.4335, 0.2287, 0.7444], ["Si", 0.7458, 0.1091, 0.9337], ["O", 0.3137, 0.6538, 0.9619], ["O", 0.0242, 0.0302, 0.9658], ["Si", 0.4378, 0.3798, 0.943], ["O", 0.7379, 0.5222, 0.6678], ["O", 0.2619, 0.4992, 0.8664], ["O", 0.2768, 0.7891, 0.7944], ["O", 0.5285, 0.7511, 0.7803], ["La", 0.4399, 0.8893, 0.8713], ["O", 0.9901, 0.4807, 0.9642], ["O", 0.1987, 0.3778, 0.8156], ["O", 0.9954, 0.9716, 0.622], ["Si", 0.8868, 0.6335, 0.683], ["Si", 0.655, 0.0897, 0.6473], ["N", 0.2091, 0.8181, 0.8537], ["Si", 0.4263, 0.3484, 0.764], ["O", 0.1796, 0.9507, 0.8136], ["O", 0.6708, 0.8097, 0.9671], ["O", 0.7952, 0.1477, 0.6244], ["O", 0.0384, 0.508, 0.6214], ["O", 0.8346, 0.4671, 0.7727], ["Si", 0.6652, 0.3171, 0.9323], ["N", 0.3087, 0.7802, 0.6758], ["O", 0.1887, 0.82, 0.964], ["Si", 0.8767, 0.4694, 0.8362], ["O", 0.5442, 0.3521, 0.9203], ["Si", 0.278, 0.7471, 0.7128], ["O", 0.3198, 0.1821, 0.6224], ["O", 0.6272, 0.1557, 0.9234], ["N", 0.1197, 0.4871, 0.9137], ["O", 0.961, 0.7563, 0.7661], ["Si", 0.4895, 0.8164, 0.6825], ["La", 0.211, 0.0057, 0.7565], ["Si", 0.3285, 0.8196, 0.9491], ["O", 0.8991, 0.2485, 0.9251], ["N", 0.1556, 0.3326, 0.9615], ["Si", 0.2735, 0.891, 0.6556], ["O", 0.1683, 0.3564, 0.6194], ["Si", 0.6037, 0.4708, 0.8171], ["O", 0.7147, 0.1828, 0.7658], ["Si", 0.8699, 0.6195, 0.7874], ["O", 0.4891, 0.3411, 0.7959], ["N", 0.3205, 0.0416, 0.6711], ["O", 0.5051, 0.5267, 0.6207], ["Si", 0.0938, 0.4187, 0.8782], ["O", 0.1285, 0.1383, 0.9159], ["O", 0.6634, 0.3213, 0.9665], ["O", 0.969, 0.7929, 0.6679], ["Si", 0.2436, 0.9955, 0.8484], ["O", 0.4828, 0.325, 0.6647], ["N", 0.3406, 0.654, 0.6214], ["Si", 0.6936, 0.6836, 0.9516], ["O", 0.6402, 0.8113, 0.6202], ["O", 0.3718, 0.6643, 0.8248], ["La", 0.5841, 0.5355, 0.8825], ["O", 0.469, 0.9517, 0.9655], ["O", 0.505, 0.5167, 0.7541], ["Si", 0.1829, 0.5058, 0.6327], ["O", 0.0441, 0.2471, 0.8751], ["N", 0.7067, 0.6196, 0.7951], ["O", 0.8322, 0.6815, 0.9666], ["N", 0.6212, 0.9858, 0.6763], ["O", 0.512, 0.6879, 0.6678], ["N", 0.7121, 0.4622, 0.8427], ["Si", 0.3201, 0.187, 0.6583], ["O", 0.2622, 0.5522, 0.7734], ["O", 0.6993, 0.9651, 0.9163], ["O", 0.1457, 0.5865, 0.7224]]}, "definitions": "The barrier for holes is the channel's valence edge less the insulator's, and that for electrons is the insulator's conduction edge less the channel's. By our own rule, the glass's valence edge passes over one filled level for every 20 anions, which in oxides usually puts it 0.2 to 0.7 eV under the highest, and with nitrogen can put it further. Its conduction edge passes over up to as many empty levels that are spread over fewer than ten atoms.", "run_times": ["r²SCAN and HSE06 on the channel's crystal (8 atoms): 8 s on 16 vCPUs (Intel Xeon).", "melt, quench and vibrations of the glass with PET-MAD, 6 runs (111 atoms): 949 to 2,438 s each on 4 vCPUs (AMD EPYC, Intel Xeon).", "r²SCAN relaxation of the glass in the DFT code, 6 runs (111 atoms): 104 to 341 s each on 16 vCPUs (AMD EPYC, Intel Xeon).", "levels of the glass in the DFT code, once with HSE06 and twice with dielectric-dependent PBE0, 6 runs (111 atoms): 205 to 1,278 s each on 16 vCPUs (AMD EPYC, Intel Xeon).", "melt and quench of the insulator on the channel with PET-MAD, 10 runs (287 atoms): 772 to 1,752 s each on 16 vCPUs (AMD EPYC, Intel Xeon).", "r²SCAN relaxation of the stack in the DFT code, 10 runs (383 atoms): 191 to 485 s each on 16 vCPUs (AMD EPYC, Intel Xeon)."]}